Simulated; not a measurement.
{"formula": "TbAsO4", "space_group": "I4_1/amd", "property": "phonon spectrum", "method": {"name": "harmonic phonons by finite displacements in r²SCAN", "program": "Our DFT code for the forces and phonopy 4.13 for the interpolation, with our own scripts for the force constants and sums", "known_error": "In our tests of r²SCAN on insulators without moments, the highest optical frequency at Γ, without any longitudinal shift, was typically 1.3% from the measured one (91 crystals) and the entropy at 298 K 1.2% (62), with nine in ten within about 6 and 4%, but one soft polar mode was 30% too low."}, "notes": ["The force constants are from frozen waves at 4 distinct wavevectors, on a superlattice that is at least 11 Å across.", "The LO–TO splitting is from Born charges and ε∞ found by perturbation theory in our DFT code with r²SCAN.", "The optical frequencies at Γ are without the shift of the longitudinal modes.", "The sums over the modes are given whether or not the crystal survives to each temperature, and leave out anharmonicity and thermal expansion.", "The sums also lack the part of the 4f electrons that are held in the core.", "An instability between the calculated wavevectors could be missed, as could a weak one to a uniform strain.", "The Debye temperature is that of a Debye spectrum with the same mean frequency, and can lie far from the usual one, which rests on the sound waves.", "The dispersion's lines are in the reciprocal axes of the conventional cell, and run from Γ up to the wave that doubles the primitive cell. A point with * is interpolated, which is least sure for the lowest branches, and can make a real mode imaginary. At ζ = 0 the longitudinal modes have their shift for that direction.", "Wavevectors q are in the reciprocal axes of the conventional cell.", "Our tests of these vibrations against measurement had no crystal with a partly filled 4f shell in the core.", "The remaining notes are on the crystal's structure and ground state.", "Tb is calculated as trivalent, with its 4f electrons held in the core, so their moment and levels are left out. Its PAW file is pslibrary's, regenerated with an added f projector that was set by agreement with VASP.", "Tb's filled 4f level can really lie above the anions' bands, and narrow the gap greatly.", "The gap in r²SCAN is usually too narrow, unless a real 4f level lies inside it."], "caution": "The crystal's structure or ground state is in some doubt; see the notes after the results.", "structure": {"origin_choice": 2, "cell": {"a": 7.093, "c": 6.308}, "sites": [["Tb", "4a", 0, 0.75, 0.125], ["As", "4b", 0, 0.25, 0.375], ["O", "16h", 0, 0.069, 0.2015]], "relaxed_in": "r²SCAN", "starting_structure": "a measured one from the Crystallography Open Database"}, "values": {"has_imaginary_modes": false, "highest_frequency_cm-1": 941, "optical_frequencies_at_gamma_cm-1": [91, 112, 112, 133, 158, 158, 180, 180, 198, 228, 235, 241, 244, 244, 301, 301, 334, 334, 337, 401, 427, 427, 444, 486, 495, 791, 791, 821, 821, 851, 874, 874, 887], "highest_longitudinal_frequency_at_gamma_cm-1": 935, "frequencies_at_zone_boundary_cm-1": {"q = (0, 0, 1)": [53, 53, 107, 107, 130, 130, 171, 171, 171, 171, 187, 187, 235, 235, 267, 267, 272, 272, 274, 274, 342, 342, 434, 434, 447, 447, 480, 480, 789, 789, 829, 829, 874, 874, 905, 905], "q = (1/2, 0, 1/2)": [72, 100, 111, 121, 134, 135, 135, 155, 174, 182, 192, 199, 223, 235, 238, 258, 272, 282, 290, 313, 352, 375, 384, 418, 420, 438, 507, 526, 793, 820, 821, 829, 854, 874, 878, 932], "q = (1/2, 1/2, 0)": [92, 92, 116, 116, 140, 140, 152, 152, 173, 173, 175, 175, 239, 239, 242, 242, 262, 262, 295, 295, 372, 372, 413, 413, 453, 453, 484, 484, 808, 808, 863, 863, 870, 870, 882, 882]}, "dispersion_cm-1": {"(ζ, 0, 0)": {"ζ = 0": [0, 0, 0, 91, 112, 112, 133, 158, 158, 180, 198, 220, 228, 235, 241, 244, 244, 301, 301, 334, 337, 394, 401, 427, 427, 444, 486, 495, 791, 821, 821, 851, 873, 874, 887, 900], "ζ = 1/2*": [38, 71, 112, 119, 130, 133, 139, 153, 173, 176, 189, 189, 235, 238, 243, 248, 249, 272, 292, 311, 344, 376, 415, 432, 433, 463, 476, 490, 791, 818, 825, 856, 871, 879, 880, 905], "ζ = 1": [53, 53, 107, 107, 130, 130, 171, 171, 171, 171, 187, 187, 235, 235, 267, 267, 272, 272, 274, 274, 342, 342, 434, 434, 447, 447, 480, 480, 789, 789, 829, 829, 874, 874, 905, 905]}, "(ζ, ζ, 0)": {"ζ = 0": [0, 0, 0, 91, 112, 112, 133, 158, 158, 180, 198, 220, 228, 235, 241, 244, 244, 301, 301, 334, 337, 394, 401, 427, 427, 444, 486, 495, 791, 821, 821, 851, 873, 874, 887, 900], "ζ = 1/4*": [52, 67, 83, 109, 120, 125, 132, 163, 163, 176, 190, 204, 237, 237, 238, 241, 245, 289, 289, 323, 350, 397, 398, 424, 425, 466, 476, 492, 796, 817, 838, 856, 870, 875, 882, 898], "ζ = 1/2": [92, 92, 116, 116, 140, 140, 152, 152, 173, 173, 175, 175, 239, 239, 242, 242, 262, 262, 295, 295, 372, 372, 413, 413, 453, 453, 484, 484, 808, 808, 863, 863, 870, 870, 882, 882]}, "(0, 0, ζ)": {"ζ = 0": [0, 0, 0, 91, 112, 112, 133, 158, 158, 180, 180, 198, 228, 241, 244, 244, 301, 301, 304, 334, 334, 337, 401, 427, 427, 486, 495, 516, 791, 791, 821, 821, 873, 874, 887, 935], "ζ = 1/2*": [69, 69, 99, 99, 123, 136, 136, 152, 163, 192, 192, 207, 213, 242, 245, 251, 251, 302, 302, 316, 348, 348, 402, 416, 416, 443, 510, 527, 793, 793, 820, 820, 858, 875, 879, 941], "ζ = 1": [53, 53, 107, 107, 130, 130, 171, 171, 171, 171, 187, 187, 235, 235, 267, 267, 272, 272, 274, 274, 342, 342, 434, 434, 447, 447, 480, 480, 789, 789, 829, 829, 874, 874, 905, 905]}}, "density_of_states": {"bin_width_cm-1": 50, "percent_of_modes": [1, 5, 14, 13, 10, 11, 4, 5, 9, 4, 3, 0, 0, 0, 0, 3, 8, 9, 3]}, "mean_frequency_cm-1": 389, "mean_frequency_by_element_cm-1": {"Tb": 145, "As": 342, "O": 462}, "debye_temperature_of_the_mean_frequency_K": 746, "widest_gap_cm-1": 261, "branch_groups": [{"branches": 28, "range_cm-1": [0, 528], "kinetic_energy_percent": {"O": 61, "Tb": 21, "As": 18}}, {"branches": 8, "range_cm-1": [789, 941], "kinetic_energy_percent": {"O": 87, "As": 13}}], "zero_point_energy_meV_per_atom": 72.4, "vibrational_free_energy_meV_per_atom": {"50 K": 72, "100 K": 71, "200 K": 61, "298 K": 44, "600 K": -42, "1000 K": -211}, "vibrational_entropy_J_per_K_mol_atoms": {"50 K": 1.2, "100 K": 5.1, "200 K": 13.1, "298 K": 19.8, "600 K": 34.3, "1000 K": 46.3}, "isochoric_heat_capacity_J_per_K_mol_atoms": {"50 K": 3.0, "100 K": 8.4, "200 K": 14.9, "298 K": 18.4, "600 K": 22.6, "1000 K": 24.0}, "isochoric_specific_heat_at_298_K_J_per_g_K": 0.37, "mean_on_site_force_constant_N_per_m": {"Tb": 240, "As": 804, "O": 270}, "rms_displacement_along_one_axis_at_298_K_Å": {"Tb": 0.065, "As": 0.063, "O": 0.091}, "rms_displacement_along_one_axis_at_0_K_Å": {"Tb": 0.03, "As": 0.033, "O": 0.058}, "rms_displacement_by_axis_at_298_K_Å": {"Tb": {"c": 0.057, "perpendicular to c": 0.068}, "As": {"c": 0.053, "perpendicular to c": 0.067}, "O": {"c": 0.076, "perpendicular to c": 0.097}}}, "measured": ["The measured highest Raman-active phonon that isn't an LO mode is 888 cm⁻¹, the highest Raman-active mode, at room temperature, by Raman scattering, on a single crystal (Barros de Oliveira, thesis, 2012).", "A measured frequency includes anharmonicity, which a harmonic one leaves out, and a mode that the measurement doesn't see can lie higher."], "ground_state": {"method": "r²SCAN", "program": "our DFT code", "energy_above_hull_meV_per_atom": 0, "magnetic_order_without_4f_moments": "none"}, "notes_on_the_results": {"notes": ["The zone's boundary is listed only where a wave doubles the cell. The softest mode there has 63% of its kinetic energy on Tb, 22% on As and 16% on O, and moves the atoms mostly perpendicular to c. Tb moves furthest.", "The remaining notes are on the crystal's structure and ground state.", "Learned potentials relaxed some other structures of this formula and put them higher, and DFT didn't calculate them, so one may still be lower."]}, "run_times": {"this_property": ["Our DFT code, r²SCAN single point, 28 runs: from 11 s (12 atoms, 4×4×4 k-mesh) to 35 s (24 atoms, 32 k-points) on 4 vCPUs, summing to 12 min.", "Our DFT code, r²SCAN DFPT permittivity and Born charges with their ground state (12 atoms, 4×4×4 k-mesh, 4×4×4 k-mesh for the field's response in a reduced basis, 8×8×8 k-mesh for the sum of the electric susceptibility): 95 s on 4 vCPUs (AMD EPYC).", "phonopy, phonon spectrum and thermal properties from given force constants (12 atoms): 8 s on 4 vCPUs (Intel Xeon).", "phonopy, phonon density of states from given force constants (12 atoms): 4 s on 4 vCPUs (Intel Xeon).", "phonopy, phonon dispersion from given force constants (12 atoms): 1 s on 4 vCPUs (Intel Xeon).", "Together these used 57 vCPU-minutes."]}}